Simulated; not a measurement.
{"material": "amorphous B₃₆N₂₇H₂₁Si₁₆ at 2.786 g/cm³", "nominal_atomic_percent": {"B": 36.0, "H": 21.0, "N": 27.0, "Si": 16.0}, "how_its_cells_were_made": "Learned potentials (NEPs) cooled 6 melts of about 118 atoms (starting temperature 3400 to 4000 K) at 7.3 to 8.8 K/ps, at the stated density. Of several coolings of each, the amorphous one of lowest energy was annealed by the learned potential PET-MAD. The amorphous ones were 6 from NEP89. VASP, in r²SCAN+rVV10 without spin, then relaxed each glass's atoms at 0 K. Springs hindered gas molecules from forming while it was hot. The density is an input. So fast a quench leaves far more dangling bonds than a real film has, and the composition may really crystallise or unmix.", "cell": "Number 1 of 6. One cell's values scatter about the glass's.", "atoms_in_the_cell": {"B": 43, "H": 25, "N": 32, "Si": 19}, "structure": {"method": "A learned potential's quench, last relaxed in r²SCAN+rVV10 by our DFT code.", "cubic_cell_side_angstrom": 9.573, "positions_angstrom": {"B": [[7.14, 0.41, 5.48], [5.6, 6.61, 3.27], [3.7, 4.32, 6.42], [0.08, 2.68, 0.4], [6.21, 1.79, 6.1], [7.95, 8.59, 7.97], [5.17, 5.2, 8.43], [3.12, 8.51, 8.14], [9.41, 1.33, 8.79], [7.88, 0.36, 9.19], [7.18, 6.82, 7.76], [3.2, 8.86, 0.57], [5.63, 9.23, 7.76], [8.33, 2.72, 1.56], [0.82, 5.15, 4.1], [4.34, 5.25, 1.48], [2.85, 8.87, 5.72], [5.32, 1.26, 7.45], [6.22, 0.9, 8.94], [7.18, 3.95, 1.24], [1.44, 4.87, 0.16], [8.23, 4.81, 6.53], [8.82, 4.53, 4.86], [2.17, 3.36, 4.68], [5.87, 3.58, 2.46], [1.93, 6.6, 6.91], [1.32, 0.96, 4.7], [6.81, 8.73, 6.63], [2.44, 6.5, 2.67], [5.58, 0.2, 6.12], [9.52, 4.33, 9.38], [9.34, 7.3, 6.62], [1.06, 4.39, 8.1], [2.31, 9.36, 1.89], [9.19, 7.15, 1.6], [8.91, 1.15, 0.8], [9.41, 3.03, 8.26], [8.35, 8.03, 9.49], [0.73, 4.65, 5.75], [2.69, 7.71, 1.63], [2.33, 3.98, 2.37], [3.78, 5.19, 4.02], [8.09, 3.33, 7.26]], "H": [[3.2, 6.49, 8.37], [7.29, 0.31, 4.28], [9.45, 6.05, 1.98], [4.9, 7.5, 8.56], [4.58, 8.95, 4.41], [1.8, 4.17, 1.18], [2.76, 6.96, 4.98], [4.98, 8.75, 2.65], [4.85, 4.2, 2.39], [6.91, 3.72, 0.06], [5.84, 8.35, 0.48], [2.97, 0.14, 2.84], [1.13, 3.43, 5.69], [8.94, 5.84, 8.14], [5.38, 0.93, 0.22], [0.86, 0.65, 9.06], [1.05, 3.11, 7.69], [2.95, 2.97, 2.14], [1.08, 7.32, 6.42], [1.16, 2.49, 0.86], [8.62, 5.1, 9.51], [9.13, 5.19, 3.66], [5.49, 3.76, 8.24], [6.0, 3.4, 1.22], [2.46, 9.1, 9.2]], "N": [[0.5, 1.2, 3.47], [3.06, 7.3, 5.9], [5.33, 6.32, 1.81], [8.39, 3.11, 4.46], [9.29, 8.29, 2.73], [2.58, 1.96, 4.79], [6.76, 7.37, 3.59], [8.49, 6.13, 7.27], [6.43, 7.23, 6.36], [4.24, 4.85, 0.07], [1.47, 6.45, 3.7], [0.15, 7.67, 0.29], [3.23, 5.19, 2.56], [4.31, 9.5, 5.23], [2.52, 0.02, 7.2], [1.42, 5.22, 6.93], [1.3, 3.83, 3.43], [2.41, 7.14, 8.23], [4.8, 6.16, 4.35], [3.08, 2.05, 9.31], [1.73, 9.06, 4.79], [3.27, 3.31, 7.31], [4.54, 5.33, 7.06], [3.25, 4.35, 5.0], [9.35, 8.49, 7.41], [0.45, 1.31, 5.93], [7.7, 7.34, 1.13], [7.41, 5.1, 5.15], [5.54, 2.73, 5.2], [4.55, 8.2, 7.9], [6.32, 6.05, 8.74], [8.99, 7.35, 5.19]], "Si": [[3.03, 3.75, 8.99], [0.64, 7.9, 4.16], [0.5, 0.22, 2.08], [7.43, 6.82, 5.01], [3.52, 1.13, 1.09], [8.45, 1.97, 5.9], [4.74, 6.73, 6.13], [0.67, 0.33, 7.28], [1.58, 6.81, 0.21], [6.65, 3.67, 4.29], [5.16, 1.73, 2.47], [9.44, 2.69, 3.11], [7.56, 8.44, 2.53], [6.55, 2.69, 8.15], [4.74, 8.02, 1.38], [4.23, 1.65, 4.52], [7.12, 0.92, 1.61], [3.46, 1.65, 7.66], [6.84, 5.87, 0.82]]}}, "density": {"method": "It's an input.", "g_per_cm3": 2.79}, "pressure": {"method": "The static pressure at that density, in r²SCAN+rVV10 by our DFT code.", "known_error": "It was within 1.5 GPa of VASP's in 19 films. It depends on the quench, and isn't a prediction of a deposited film's stress.", "caution": "Some of these results are doubtful; see the notes after them.", "gpa": 12.8, "notes_on_the_results": {"caution": ["At this density the quenched network is strongly compressed, so the values below aren't those of a film that is free of stress."]}}, "thermal_conductivity": {"method": "Calculated by the harmonic theory of Allen and Feldman, in r²SCAN+rVV10 without spin, by our plane-wave PAW DFT code. That relaxed the cell's atoms again at its volume, to 0.003 eV/Å, and found its force constants by perturbation theory, at 500 eV and the k-point (¼, ¼, ¼). They were interpolated to 4×4×4 wavevectors, with the long-ranged forces of the Born charges. A mode's diffusivity sums its couplings to the others by the heat flux, and we gave that sum's delta function a Gaussian's standard deviation of 2.1 meV, which is four spacings of the lower half of the modes. The modes have Bose–Einstein statistics, and the structure is frozen at every temperature. Anharmonicity, the long free paths of sound waves, any electrons' heat and a film's interfaces are left out.", "known_error": "It failed its check, and can read far too low. For 17 films of silicon nitride, silicon and carbon at room temperature, it gave a median 0.7 of the measured value, and 0.4 to 1.0 for eight in ten. It told them apart no better than one constant does. Hydrogenated silicon came out at a third of the measured value, and a bulk diamond-like carbon at under a tenth. Three carbon films read 0.8 to 1.5 at room temperature, and 0.4 to 0.9 at 100 K.", "cautions": ["Some of these results are doubtful; see the notes after them."], "at_300_k_w_per_m_k": 1.35, "along_x_y_and_z_at_300_k_w_per_m_k": [1.4, 1.38, 1.28], "by_temperature_w_per_m_k": {"100 K": 0.459, "150 K": 0.76, "200 K": 1.01, "250 K": 1.2, "300 K": 1.35, "400 K": 1.56, "500 K": 1.69, "600 K": 1.77}, "notes_on_the_results": {"cautions": ["In this cell, halving or doubling the Gaussian changes the value at 100 K by 26%."]}}, "dielectric_response": {"method": "Perturbation theory in r²SCAN+rVV10 by our DFT code, on a shifted 2×2×2 mesh, with the ions' part from the harmonic modes at Γ. One soft mode can dominate that part in a cell.", "known_error": "These weren't checked against measurements, and defect levels in a quenched cell's gap can inflate them. In 16 cells the electronic constant was a median 7% above that of a method in VASP, and the static one 11%.", "electronic_dielectric_constant": 7.27, "static_dielectric_constant": 12.6, "mean_born_charges_e": {"B": 0.84, "H": -0.26, "N": -2.6, "Si": 2.83}}, "run_times": ["r²SCAN+rVV10 relaxation, perturbation theory with a field and Allen–Feldman sums in our DFT code (119 atoms): 637 s on 16 vCPUs (AMD EPYC)."]}